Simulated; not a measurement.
{"formula": "ZrPd3", "space_group": "P6_3/mmc", "property": "relaxed structure and ground state", "method": {"name": "OFR2", "program": "VASP 6.6.1", "in_general": "The crystal is relaxed with density functional theory in VASP, a plane-wave PAW code, using OFR2, a meta-GGA functional that takes the density's Laplacian in place of the orbitals' kinetic energy, with spin. DFT starts from a learned potential's guess (PET-MAD or PET-OMat) where that lies near the starting structure, and from the starting structure too where the guess goes far. A few collinear magnetic orders are tried wherever a moment survives, and the relaxation keeps the starting symmetry unless such an order lowers it. All this is at 0 K, for perfectly ordered crystals, without zero-point energy, spin–orbit coupling, a Hubbard U or long-range dispersion forces. VASP gives the energies, forces and stresses, and our own optimiser moves the atoms and the cell, with the stress corrected for the finite cutoff. In our tests 14 of 17 magnets with up to four atoms gave a result, for 4 to 38 core-hours each, and most larger ones hadn't after three hours on 16 CPUs. Its stress missed its energy's slope by enough to move the volumes of elemental H, Mn and Fe by 4 to 5%, and its forces on Zr were noisy by up to 0.08 eV/Å. Two elements that it doesn't take here converged in it to energies that seem too low by over 0.1 eV per atom, and a compound could do the same.", "caveats": ["In our tests this functional took one or more elements, which it isn't run on, to energies that seem too low by over 0.1 eV per atom. A compound could do the same."]}, "structure": {"cell": {"a": 5.618, "c": 9.227}, "sites": [["Zr", "2a", 0, 0, 0], ["Zr", "2c", "1/3", "2/3", 0.25], ["Pd", "6g", 0.5, 0, 0], ["Pd", "6h", 0.8301, 0.6602, 0.25]], "relaxed_in": "OFR2", "starting_structure": "a measured one from the Crystallography Open Database", "before_relaxation": {"space_group": "P6_3/mmc", "cell": {"a": 5.612, "c": 9.235}, "sites": [["Zr", "2a", 0, 0, 0], ["Zr", "2c", "1/3", "2/3", 0.25], ["Pd", "6g", 0.5, 0, 0], ["Pd", "6h", 0.833, 0.666, 0.25]]}}, "values": {"volume_Å3_per_atom": 15.77, "density_g_per_cm3": 10.81, "formation_energy_eV_per_atom": -0.855, "band_gap_eV": 0.0, "magnetic_order": "none"}, "measured": ["Measured at an unlisted temperature: a = 5.612 Å and c = 9.235 Å (Transactions of the Metallurgical Society of AIME 215, 976, 1959; COD 1523504). The relaxed volume is 0.1% larger. In the measured cell, the relaxed fractional coordinates put every atom within 0.03 Å of its measured place."], "notes_on_the_results": {"notes": ["Relaxed ZrPd₃: space group P6_3/mmc, 16 atoms in the primitive cell, 15.77 Å³ per atom, 10.81 g/cm³", "Neighbours: Zr1 has 12 Pd (6 at 2.81 and 6 at 2.84 Å) [cuboctahedron]. Zr2 has 12 Pd (6 at 2.81 and 6 at 2.82 Å) [anticuboctahedron]. Pd1 has 4 Zr (2 at 2.81 and 2 at 2.82 Å) and 8 Pd at 2.81 Å [cuboctahedron]. Pd2 has 8 Pd (2 at 2.76, 4 at 2.81 and 2 at 2.86 Å) and 4 Zr (2 at 2.81 and 2 at 2.84 Å) [anticuboctahedron]. The shortest Zr–Zr distance is 3.98 Å.", "Formation energy: −0.855 eV per atom, from hcp Zr (space group P6_3/mmc) and fcc Pd (space group Fm-3m, ferromagnetic in OFR2, unlike the real metal).", "Magnetism: no moments. No lower state came from starting with parallel spins.", "Band gap (OFR2): none, so it is a metal. Its electrons could fill whole bands, but these overlap the next by at least 1.06 eV. The density of states at the Fermi level, averaged over about 0.1 eV, is 0.20 per eV per atom."]}, "run_times": {"this_calculation": ["VASP, OFR2 single point, 2 runs (16 atoms, light settings): 80 min (32 k-points, spin-polarised) and 1.8 h (144 k-points) on 4 vCPUs.", "VASP, OFR2 single point, 2 runs (16 atoms): 47 min (245 k-points) and 95 min (144 k-points, spin-polarised, light settings) on 16 vCPUs.", "The learned potential PET-OMat, finite-difference Hessian to precondition DFT's relaxation (16 atoms): 8 s on 4 vCPUs (AMD EPYC).", "VASP, OFR2 relaxation (16 atoms, 108 k-points, 3 steps): 66 min on 16 vCPUs (AMD EPYC).", "VASP, OFR2 single point with band energies (16 atoms, 245 k-points, bands at 64 k-points): 48 min on 16 vCPUs (Intel Xeon).", "Together these used 81 vCPU-hours."]}}